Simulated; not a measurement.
{"formula": "CsBiF6", "space_group": "R-3", "property": "relaxed structure and formation energy", "method": {"name": "r²SCAN", "program": "dft", "known_error": "On oxides and halides in our tests, it missed measured formation enthalpies by 0.07 eV per atom and volumes by 1% on average."}, "notes": ["The values with spin–orbit coupling rest on a further run, with no atom moved. All the others leave it out. In our tests on four compounds of Pb, formation energies lay 0.12 eV per atom below measured enthalpies on average without the coupling, and 0.03 below with it.", "The hull is built from a list of measured and predicted phases of these elements, in the same method. Most of those were relaxed by a learned potential and then loosely by DFT, which in a few left the potential's cell as it was.", "Without spin–orbit coupling, which lowers free atoms of Tl, Pb, Bi and Po, the cohesive energy is too high.", "The formation energy is relative to bcc Cs, rhombohedral Bi and F₂ molecules.", "The gap of a halide in r²SCAN is typically 25 to 35% too narrow, by our tests."], "structure": {"cell": {"a": 7.964, "c": 8.173}, "sites": [["Cs", "3a", 0, 0, 0], ["Bi", "3b", 0, 0, 0.5], ["F", "18f", 0.0491, 0.2228, 0.6456]], "relaxed_in": "r²SCAN", "before_relaxation": {"source": "a measured one from the Crystallography Open Database", "space_group": "R-3", "cell": {"a": 7.93, "c": 8.274}, "sites": [["Cs", "3a", 0, 0, 0], ["Bi", "3b", 0, 0, 0.5], ["F", "18f", 0.0803, 0.2337, 0.6307]]}}, "values": {"formation_energy_eV_per_atom": -2.413, "energy_above_hull_meV_per_atom": 0, "cohesive_energy_eV_per_atom": 3.44, "band_gap_eV": 3.98, "gap_is_direct": false, "least_direct_gap_eV": 4.09, "density_g_per_cm3": 5.06, "volume_Å3_per_atom": 18.7, "magnetic_order": "none", "formation_energy_with_spin_orbit_eV_per_atom": -2.348, "band_gap_with_spin_orbit_eV": 4.01, "least_direct_gap_with_spin_orbit_eV": 4.13, "dimensions_of_bonding": 3, "is_polar": false, "nearest_neighbours_Å": {"Bi–F": 2.01, "Cs–F": 3.11}, "neighbours": {"Cs": "12 F (6 at 3.11 and 6 at 3.32 Å) [CsF₁₂ cuboctahedron]", "Bi": "6 F at 2.01 Å [BiF₆ octahedron]", "F": "1 Bi at 2.01 Å and 2 Cs at 3.11 and 3.32 Å"}, "lowest_mixture_of_other_formulas": [{"formula": "BiF5", "space_group": "I4/m", "share_of_atoms": 0.5, "formation_energy_eV_per_atom": -1.941, "structure_is_from": "the Materials Project"}, {"formula": "Cs3BiF8", "space_group": "P6_3mc", "share_of_atoms": 0.5, "formation_energy_eV_per_atom": -2.629, "structure_is_from": "Alexandria"}], "energy_above_that_mixture_meV_per_atom": -128}, "measured": ["Measured at an unlisted temperature: a = 7.930 Å and c = 8.274 Å (Hebecker, Zeitschrift für anorganische und allgemeine Chemie 376, 236, 1970; COD 1527499). The relaxed volume is 0.4% smaller. In the measured cell, the relaxed fractional coordinates put every atom within 0.25 Å of its measured place.", "Measured: volume 18.78 Å³/atom (diffraction)."], "notes_on_the_results": {"notes": ["DFT reaches this structure both by itself and after a learned potential has taken the relaxation's first steps. No distortion of lower symmetry was looked for, except any that an order of spins or orbitals brings, so the crystal may be unstable against one.", "Another structure of this formula, one built by analogy with a form of KBiF₆, in space group P4_2/mcm, lies 20 meV per atom above the crystal.", "No moments survive from a start with parallel spins.", "The band gap is indirect, from the zone-boundary point k = (0.5, 0, 0.5) to Γ. The least direct gap lies at Γ. Here k is in the reciprocal axes of the conventional cell."]}, "run_times": {"relaxation_and_ground_state": ["r²SCAN single point, 4 runs (8 atoms): from 3 s (54 k-points) to 14 s (81 k-points, spin-polarised) on 4 vCPUs (AMD EPYC), summing to 32 s.", "r²SCAN relaxation, 2 runs (8 atoms): 12 s (81 k-points, 4 steps) and 28 s (54 k-points, 7 steps) on 4 vCPUs (AMD EPYC).", "r²SCAN single point with band energies, 2 runs (8 atoms, 81 k-points): 6 s (bands at 25 k-points) and 11 s (bands at 76 k-points) on 4 vCPUs (AMD EPYC).", "r²SCAN+SOC single point with band energies (8 atoms, 54 k-points, bands at 10 k-points): 19 s on 4 vCPUs (AMD EPYC).", "Together these used 7.2 vCPU-minutes."]}}